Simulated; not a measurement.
{"formula": "BaAl2", "space_group": "Fd-3m", "property": "orbital make-up of the electronic states", "method": {"name": "r²SCAN, with Löwdin's projections of the states", "program": "our DFT code", "known_error": "In our tests on 61 crystals, our DFT code and VASP agreed within 0.05 eV on a centre and 1 point on a share nine times in ten, but another choice of orbitals often changes a share by 10 to 60% of itself, and typically moves a centre by 0.1 eV, or by 0.3 for an early metal's d and 0.7 for a metal's p."}, "notes": ["Our DFT code projects the states on free atoms' orbitals, made orthogonal by Löwdin's method, and our own script averages over energy, so counts and shares are approximate.", "A shell's centre is the mean energy of the middle 80% of its filled states, over all its element's atoms, and its marks are the means around their 10% and 90% points. Its count includes its share of the bonds, so a formally empty shell has one too.", "Energies are from the Fermi level, and states are counted down to −17 eV. A shell may have gaps between its marks, so its centre is a mean and needn't be a level. Weight in a distant band can pull a mark far out, and the centre too.", "Densities of states are of both spins, and are converged to about 5%, except beside narrow peaks and in dips. Those at the Fermi level are averaged over about 0.1 eV, so beside a steep edge they take in its tail.", "The rest of the states lies in shells that aren't named, such as most elements' outer s, or in no orbital, as between the atoms. Most metals' empty p shells aren't projected on, so their neighbours' counts and shares take in part of that weight.", "The empty d shell of Ba is projected on for the shares, and not for the counts.", "The d shell of Ba is wide enough to take in part of the neighbours' states, so its weight at the Fermi level can be too high.", "These states are calculated without spin–orbit coupling, which would split Ba 5p.", "The remaining notes are on the crystal's structure and ground state.", "A real form can lie above another if it is made at high pressure or temperature. DFT can also misrank two forms, as r²SCAN puts rutile above anatase, and hcp Co above bcc."], "caution": "The crystal's structure or ground state is in some doubt; see the notes after the results.", "structure": {"origin_choice": 2, "cell": {"a": 8.505}, "sites": [["Ba", "8a", 0.125, 0.125, 0.125], ["Al", "16d", 0.5, 0.5, 0.5]], "relaxed_in": "r²SCAN", "starting_structure": "a calculated one from the Materials Project"}, "values": {"filled_shells": {"Ba 5p": {"electrons_per_atom": 5.9, "centre_eV": -13.57, "lower_mark_eV": -14.1, "upper_mark_eV": -12.4}, "Al 3p": {"electrons_per_atom": 2.5, "centre_eV": -2.28, "lower_mark_eV": -7.3, "upper_mark_eV": -0.4}}, "states_at_the_fermi_level_per_eV_per_atom": 0.52, "mean_states_per_eV_per_atom_in_ranges_from_the_fermi_level": {"−1.5 to 0 eV": 0.66, "−0.3 to 0 eV": 0.62, "0 to 0.3 eV": 0.39, "0 to 1.5 eV": 0.43}, "shares_at_the_fermi_level_percent": {"Al 3p": 53, "Ba 5d": 32, "the rest": 15}, "states_at_the_fermi_level_per_eV_per_atom_of_its_element": {"Ba 5d": 0.51, "Al 3p": 0.41}}, "ground_state": {"method": "r²SCAN", "program": "our DFT code", "energy_above_hull_meV_per_atom": 59, "magnetic_order": "none"}, "notes_on_the_results": {"notes": ["Within 1.5 eV of the Fermi level the density of states, per eV and atom and averaged over about 0.1 eV, is highest (1.11) at −1.10 eV. It stays above half of that from −1.63 to −0.78 eV. Within 1.5 eV of the Fermi level it is lowest (0.20) at +1.00 eV.", "The remaining notes are on the crystal's structure and ground state.", "Another structure of this formula, one built by analogy with a form of SrAl₂, in space group P4/nmm, lies 54 meV per atom below the crystal."]}, "run_times": {"this_property": ["Our DFT code, r²SCAN single point with density of states, 2 runs (6 atoms, 7×7×7 k-mesh, 14×14×14 k-mesh for the density of states): 11 to 12 s each on 4 vCPUs (AMD EPYC).", "Of these, the runs added for the analysis of the shells (methods run: r²SCAN) used 48 vCPU-seconds.", "Of these, the runs added for the analysis of the Fermi level (methods run: r²SCAN) used 44 vCPU-seconds.", "A calculation may also rest on runs that weren't added for it."]}}